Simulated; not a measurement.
{"series": "on β-Si₃N₄(0001) with 6.0 NH₂ and 6.0 NH per nm²: first SiH₂Cl₂ binds at N–H and loses Cl as HCl; and in this step the radical NH₂ replaces the grafted group's L, which leaves as a radical", "what_changes": "which ligand L reacts", "about": "These values are gathered from the members' own records, and the series may have further members that aren't given here. A pair of members is compared in the methods that have both. The methods disagree on it if two put it in opposite orders, each by more than any stated margin, and it's otherwise too close to tell if one is within that margin. Signs are counted likewise. A percentage is null where the mean size is within the margin. Agreement between methods doesn't show that they're right.", "quantities": [{"quantity": "the reaction energy, in eV", "methods_and_checks": ["Plane-wave PAW DFT on slabs in VASP 6.6.1, with no zero-point terms. A learned potential proposed the structures, r²SCAN+rVV10 converged them, and any other method is a single point on those. This sort of step hasn't been checked against measurements. Where 17 of our saddles' energies from the gas were set against experiments, mostly for small molecules on silicon and metals, r²SCAN+rVV10 was off by 0.38 eV on average (70% of their mean size), and too low in 16. On the same structures the error was 0.30 eV (55%) in rev-vdW-DF2, 0.28 eV (51%) in RPBE. These checks, and any counts of repeated searches, are from calculations in our DFT code, another code. On our DFT code's structures for 81 cases, VASP's barriers and energies differed from that code's by a mean 0.016 eV in r²SCAN+rVV10 (1.4% of their mean size), by 0.009 eV or less in HSE06-D3(BJ) and RPBE (under 1%), and by 0.031 eV in rev-vdW-DF2 (3%). In the 38 quickest of 64 cases that were repeated whole, r²SCAN+rVV10's values differed by a median 0.013 eV (1%). But three of those searches ended with another path or site, and had values up to fourfold, or 1.5 eV, apart. RPBE has no dispersion term, so can put a state that dispersion binds, as it does a large adsorbed molecule, far too high. The methods' agreement is therefore also counted without it."], "members": [{"member": "Cl", "r²SCAN+rVV10": 0.38, "HSE06-D3(BJ)": 0.33, "rev-vdW-DF2": 0.29, "RPBE": 0.39}, {"member": "H", "note": "Its own record lists a doubt.", "r²SCAN+rVV10": -0.73, "HSE06-D3(BJ)": -0.82, "rev-vdW-DF2": -0.7, "RPBE": -0.44}], "agreement": {"margin": 0.03, "all methods but RPBE": {"on_each_member's_sign": {"agree": 2, "disagree": 0}, "on_each_pair's_order": {"agree": 1, "disagree": 0}}, "all methods": {"on_each_member's_sign": {"agree": 2, "disagree": 0}, "on_each_pair's_order": {"agree": 1, "disagree": 0}}, "HSE06-D3(BJ) against r²SCAN+rVV10": {"on_each_member's_sign": {"agree": 2, "disagree": 0}, "on_each_pair's_order": {"agree": 1, "disagree": 0}, "mean_difference": -0.07, "mean_absolute_difference_as_percent_of_the_mean_size": 12.6, "mean_absolute_difference_in_changes_between_members_as_percent_of_their_mean_size": 3.6}, "rev-vdW-DF2 against r²SCAN+rVV10": {"on_each_member's_sign": {"agree": 2, "disagree": 0}, "on_each_pair's_order": {"agree": 1, "disagree": 0}, "mean_difference": -0.03, "mean_absolute_difference_as_percent_of_the_mean_size": 10.8, "mean_absolute_difference_in_changes_between_members_as_percent_of_their_mean_size": 10.8}, "RPBE against r²SCAN+rVV10": {"on_each_member's_sign": {"agree": 2, "disagree": 0}, "on_each_pair's_order": {"agree": 1, "disagree": 0}, "mean_difference": 0.15, "mean_absolute_difference_as_percent_of_the_mean_size": 27.0, "mean_absolute_difference_in_changes_between_members_as_percent_of_their_mean_size": 25.2}}}]}